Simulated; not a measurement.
{"formula": "CeCl2F2", "space_group": "Cmmm", "property": "spin–orbit splittings at the band edges", "method": {"name": "r²SCAN with spin–orbit coupling", "program": "dft", "known_error": "In our tests on 11 semiconductors with no atom heavier than tellurium, r²SCAN's split-off energies were typically 5% under the measured ones (in Carrier and Wei, arXiv:cond-mat/0403409), while its gaps are usually too narrow, and its spin splittings have had only one test against measurement (Sakano et al., arXiv:1205.3005)."}, "notes": ["The bands, and so the gap, were made self-consistent with spin–orbit coupling, with no atom moved.", "The crystal has an inversion, which with time reversal keeps every level twofold, so no band's spins are split.", "Coordinates of k are in the reciprocal axes of the conventional cell.", "The remaining notes are on the crystal's structure and ground state.", "The gap of a halide in r²SCAN+rVV10 is typically 25 to 35% too narrow, by our tests."], "structure": {"cell": {"a": 4.551, "b": 11.426, "c": 3.824}, "sites": [["Ce", "2a", 0, 0, 0], ["Cl", "4i", 0, 0.3621, 0], ["F", "4j", 0, 0.1065, 0.5]], "relaxed_in": "r²SCAN+rVV10", "starting_structure": "a calculated one from the Alexandria database"}, "values": {"r²SCAN_gap_without_the_coupling_eV": 1.1, "r²SCAN_gap_with_the_coupling_eV": 0.98, "valence_top_at": "Γ", "conduction_bottom_at": "near k = (0.42, 0.08, 0.5)", "valence_spin_splitting_meV": 0, "valence_spin_splitting_coefficient_α_eV_Å": 0, "conduction_spin_splitting_meV": 0, "conduction_spin_splitting_coefficient_α_eV_Å": 0}, "ground_state": {"method": "r²SCAN+rVV10", "program": "dft", "energy_above_hull_meV_per_atom": 76, "magnetic_order": "none"}, "notes_on_the_results": {"notes": ["Without the coupling, neither edge is a threefold level that lies clear of the other bands, so no split-off energy is given."]}, "run_times": {"this_property": ["r²SCAN single point, 2 runs (5 atoms): 6 s (90 k-points) and 11 s (384 k-points) on 4 vCPUs (Intel Xeon).", "r²SCAN single point with band energies, 2 runs (5 atoms, 90 k-points): 8 s (bands at 35 k-points) and 12 s (bands at 116 k-points) on 4 vCPUs (Intel Xeon).", "r²SCAN+SOC single point with band energies (5 atoms, 90 k-points, with a search for the band edges over many further k-points): 10 s on 16 vCPUs (Intel Xeon).", "Together these used 5.1 vCPU-minutes."]}}